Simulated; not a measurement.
{"formula": "Li3Fe2TiO6", "space_group": "P-1", "property": "band gap", "method": {"name": "HSE06, without phonons or spin–orbit coupling", "program": "dft", "known_error": "In our tests on 44 magnetic insulators of 3d metals, HSE06 missed the measured gap, mostly an edge of absorption, by 0.7 eV on average, and was usually too wide."}, "notes": ["Whether the gap is direct is judged in the zone of the magnetic cell, which is twice as large as the crystal's primitive cell and folds its bands.", "The remaining notes are on the crystal's structure and ground state.", "r²SCAN+U can choose the wrong magnetic order, or give one to a crystal that really has none."], "caution": "The crystal's structure or ground state is in some doubt; see the notes after the results.", "structure": {"cell": {"a": 2.959, "b": 5.944, "c": 6.6, "alpha": 103.48, "beta": 102.32, "gamma": 90.19}, "sites": [["Li", "1a", 0, 0, 0], ["Li", "2i", 0.3261, 0.6635, 0.664], ["Fe", "2i", 0.3519, 0.1495, 0.6526], ["Ti", "1c", 0, 0.5, 0], ["O", "2i", 0.1379, 0.0775, 0.3288], ["O", "2i", 0.157, 0.5904, 0.312], ["O", "2i", 0.4995, 0.7228, 0.9994]], "relaxed_in": "r²SCAN+U (U = 2.5 eV on Fe and 1.4 eV on Ti)", "starting_structure": "a calculated one from the Materials Project"}, "values": {"band_gap_eV": 1.74, "gap_type": "indirect, but nearly direct", "least_direct_gap_eV": 1.75, "sizes_of_the_largest_moments_within_atomic_spheres_μB": {"Fe": 3.74, "O": 0.1}}, "ground_state": {"method": "r²SCAN+U", "program": "dft", "energy_above_hull_meV_per_atom": 46, "band_gap_eV": 1.24, "magnetic_order": "antiferromagnetic"}, "notes_on_the_results": {"notes": ["The remaining notes are on the crystal's structure and ground state.", "The crystal's relaxation began in space group C2/m with 12 atoms in the primitive cell, and didn't keep that symmetry.", "The lowest calculated mixture of competing phases rests on the fitted energy of Fe, with which that metal's compounds are usually off by 0.1 eV for each of its atoms, and seldom by over 0.3. Alloys and other metal-rich compounds of Fe are left out in r²SCAN+U, and one of them might lower the mixture."]}, "run_times": {"this_property": ["HSE06 single point with band energies (24 atoms, 36 k-points, bands at 7 k-points, spin-polarised): 78 s on 16 vCPUs (Intel Xeon).", "PBEsol+U single point (24 atoms, 18 k-points, spin-polarised): 8 s on 4 vCPUs (Intel Xeon).", "HSE06 single point (24 atoms, 36 k-points, spin-polarised): 61 s on 16 vCPUs (Intel Xeon).", "Together these used 38 vCPU-minutes."]}}